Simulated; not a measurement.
{"formula": "TiRu", "space_group": "Pm-3m", "property": "relaxed structure and ground state", "method": {"name": "HSEsol", "program": "dft", "in_general": "The crystal is relaxed with density functional theory in a plane-wave PAW code, using HSEsol, a hybrid of PBEsol with a quarter of exact exchange at short range, with spin. DFT starts from a learned potential's guess (PET-MAD or PET-OMat) where that lies near the starting structure, and from the starting structure too where the guess goes far. A few collinear magnetic orders are tried wherever a moment survives, and the relaxation keeps the starting symmetry unless such an order lowers it. All this is at 0 K, for perfectly ordered crystals, without zero-point energy, spin–orbit coupling, a Hubbard U or long-range dispersion forces. Here r²SCAN relaxes each crystal first and searches its magnetic orders. HSEsol then relaxes it again on a coarser k-mesh, and its energy is corrected to the usual mesh by the change that r²SCAN shows between the two. In HSE06, where we tested it, that leaves an error of about 2 meV per atom in an insulator, and up to 20 in a metal. Where both functionals give a crystal no moments and a gap of over 0.15 eV, and r²SCAN shows that the coarser mesh displaces its structure, that is corrected in the same way.", "caveats": ["HSEsol keeps HSE06's screening length, which HSE06's authors chose partly by its agreement with 13 solids' measured band gaps."]}, "notes": ["HSEsol began from r²SCAN's result, and ran on a coarser k-mesh. Its energy is corrected to the usual mesh by the change that r²SCAN shows between the two, which in a metal leaves it uncertain by 5 to 20 meV per atom."], "values": {"volume_Å3_per_atom": 13.94, "density_g_per_cm3": 8.87, "formation_energy_eV_per_atom": -1.0, "band_gap_eV": 0.0, "magnetic_order": "none"}, "structure": {"cell": {"a": 3.032}, "sites": [["Ti", "1a", 0, 0, 0], ["Ru", "1b", 0.5, 0.5, 0.5]], "relaxed_in": "HSEsol", "starting_structure": "a measured one from the Crystallography Open Database", "before_relaxation": {"space_group": "Pm-3m", "cell": {"a": 3.07}, "sites": [["Ti", "1a", 0, 0, 0], ["Ru", "1b", 0.5, 0.5, 0.5]]}}, "measured": ["Measured at an unlisted temperature: a = 3.070 Å (Russian Metallurgy, page 155, 1973; COD 1537946). The relaxed volume is 3.7% smaller."], "notes_on_the_results": {"notes": ["Relaxed TiRu: space group Pm-3m, 2 atoms in the primitive cell, 13.94 Å³ per atom, 8.87 g/cm³", "Neighbours: Ti has 8 Ru at 2.63 Å and 6 Ti at 3.03 Å. Ru has 8 Ti at 2.63 Å and 6 Ru at 3.03 Å.", "Formation energy: −1.000 eV per atom, from ω-Ti (space group P6/mmm, ferrimagnetic in the lowest state that our search found in HSEsol, unlike the real metal; HSEsol puts this form 27 meV per atom lower than hcp Ti) and hcp Ru (space group P6_3/mmc).", "Magnetism: no moments. No lower state with moments came from a search in r²SCAN, or from a start with high spins in HSEsol.", "r²SCAN had relaxed the crystal to 14.42 Å³ per atom.", "Band gap (HSEsol): none, so it is a metal."]}, "run_times": {"this_calculation": ["r²SCAN single point, 6 runs (2 atoms): from 3 s (500 k-points, spin-polarised) to 6 s (8,788 k-points) on 4 vCPUs, summing to 28 s.", "r²SCAN relaxation, 2 runs (2 atoms, 4 steps): 6 s (3,456 k-points) and 8 s (6,750 k-points) on 4 vCPUs (AMD EPYC).", "HSEsol single point, 3 runs (2 atoms, 1,458 k-points): from 29 s to 37 s (spin-polarised) on 16 vCPUs (AMD EPYC), summing to 99 s.", "HSEsol relaxation (2 atoms, 1,458 k-points, 5 steps): 2.0 min on 16 vCPUs (AMD EPYC).", "Together these used 61 vCPU-minutes."]}}